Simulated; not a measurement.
{"formula": "Tl2SeBr6", "space_group": "P2_1/c", "property": "Bader charges", "method": {"name": "r²SCAN+rVV10, with Bader's analysis of the density", "program": "our DFT code", "known_error": "In our tests on over 100 crystals, our DFT code's and VASP's mean charges of an element differed by 0.01 e in the median, and by about 0.3 e at most, in perchlorates, where our DFT code's match a calculation with all the electrons."}, "notes": ["A Bader charge is not an oxidation state: in a salt it's usually smaller, and in an alloy it also counts how the atoms share the space.", "Our own script averages the atoms' charges, and gives any maximum of the density on a bond between two like atoms of a non-metal or metalloid to those atoms.", "The values leave out spin–orbit coupling.", "The remaining notes are on the crystal's structure and ground state.", "Without spin–orbit coupling, the gap in r²SCAN+rVV10 of a halide of Tl or Pb is typically about 10% too narrow."], "structure": {"cell": {"a": 7.214, "b": 7.231, "c": 12.693, "beta": 124.29}, "sites": [["Tl", "4e", 0.2602, 0.0287, 0.7508], ["Se", "2a", 0, 0, 0], ["Br", "4e", 0.2135, -0.0044, 0.2453], ["Br", "4e", 0.2313, 0.719, 0.0124], ["Br", "4e", 0.2974, 0.2193, 0.017]], "relaxed_in": "r²SCAN+rVV10", "starting_structure": "a calculated one from the Open Quantum Materials Database"}, "values": {"mean_charges_e": {"Tl": 0.74, "Se": 0.86, "Br": -0.39}, "mean_basin_volumes_Å3": {"Tl": 31.0, "Se": 15.6, "Br": 32.7}}, "ground_state": {"method": "r²SCAN+rVV10", "program": "our DFT code", "energy_above_hull_meV_per_atom": 0, "magnetic_order": "none"}, "run_times": {"this_property": ["Our DFT code, r²SCAN+rVV10 single point with Bader charges (18 atoms, 72 k-points): 17 s on 16 vCPUs (Intel Xeon)."]}}